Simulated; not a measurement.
{"series": "Core levels of the products of the adsorption of NF3 on amorphous SiO₂", "what_changes": "how the surface is ended", "about": "These values are gathered from the members' own records, and the series may have further members that aren't given here. A pair of members is compared in the methods that have both. The methods disagree on it if two put it in opposite orders, each by more than any stated margin, and it's otherwise too close to tell if one is within that margin. Signs are counted likewise. A percentage is null where the mean size is within the margin. Agreement between methods doesn't show that they're right.", "quantities": [{"quantity": "F 1s binding energy from the clean face's vacuum level, in eV", "methods_and_checks": ["Plane-wave PAW DFT in VASP 6.6.1, as the difference of total energies with and without a core hole, corrected on a surface for the hole's periodic images. Each functional takes the same structure, which r²SCAN+rVV10 in our DFT code relaxed, mostly from a learned potential's proposal. Each element's binding energies are tied to one measured line, so the functionals' agreement on their size shows little, and it's their changes between members that test them. The runs have a frozen core, and on our test molecules r²SCAN's 2p shifts of Al, Si, P and S were on average 6 to 7% larger than all-electron PySCF's, by up to 0.6 eV, and some metals' were off by as large a share or more. A small shift whose initial- and final-state parts nearly cancel can be off by a larger one. A member with unlike atoms of an element gives the sort that its note names. Unless the quantity names an element, that atom can be of another element from one member to the next, as the one that binds comes first. Outside metals each face has its own zero, its vacuum level, so a change of binding energy between faces includes that of their potentials, and spectra wouldn't show it as it stands. Members can differ in their site and coverage, and their own records have the known errors."], "members": [{"member": "amorphous SiO₂ with 4.1 Si–CH₃ per nm²", "note": "1s of F, bonded to Si of the surface; its sort is unchecked against measurements", "r²SCAN": 691.93, "HSE06": 691.86, "PBEsol": 691.83}, {"member": "amorphous SiO₂ with 4.1 OH per nm²", "note": "1s of F, bonded to Si of the surface; its sort is unchecked against measurements", "r²SCAN": 692.76, "HSE06": 692.73, "PBEsol": 692.68}, {"member": "dried amorphous SiO₂, with strained, exposed Si and 1.4 free OH per nm²", "note": "1s of F, bonded to Si of the surface; the mean of 1 at 692.39 and 1 at 692.56 in r²SCAN; its sort is unchecked against measurements", "r²SCAN": 692.48, "HSE06": 692.44, "PBEsol": 692.41}], "agreement": {"margin": 0.1, "all methods": {"on_each_member's_sign": {"agree": 3, "disagree": 0}, "on_each_pair's_order": {"agree": 3, "disagree": 0}}, "HSE06 against r²SCAN": {"on_each_member's_sign": {"agree": 3, "disagree": 0}, "on_each_pair's_order": {"agree": 3, "disagree": 0}, "mean_difference": -0.0467, "mean_absolute_difference_as_percent_of_the_mean_size": 0.0, "mean_absolute_difference_in_changes_between_members_as_percent_of_their_mean_size": 4.8}, "PBEsol against r²SCAN": {"on_each_member's_sign": {"agree": 3, "disagree": 0}, "on_each_pair's_order": {"agree": 3, "disagree": 0}, "mean_difference": -0.0833, "mean_absolute_difference_as_percent_of_the_mean_size": 0.0, "mean_absolute_difference_in_changes_between_members_as_percent_of_their_mean_size": 3.6}}}, {"quantity": "shift from free NF3's F bonded to N, in eV", "methods_and_checks": ["Plane-wave PAW DFT in VASP 6.6.1, as the difference of total energies with and without a core hole, corrected on a surface for the hole's periodic images. Each functional takes the same structure, which r²SCAN+rVV10 in our DFT code relaxed, mostly from a learned potential's proposal. Each element's binding energies are tied to one measured line, so the functionals' agreement on their size shows little, and it's their changes between members that test them. The runs have a frozen core, and on our test molecules r²SCAN's 2p shifts of Al, Si, P and S were on average 6 to 7% larger than all-electron PySCF's, by up to 0.6 eV, and some metals' were off by as large a share or more. A small shift whose initial- and final-state parts nearly cancel can be off by a larger one. A member with unlike atoms of an element gives the sort that its note names. Unless the quantity names an element, that atom can be of another element from one member to the next, as the one that binds comes first. Outside metals each face has its own zero, its vacuum level, so a change of binding energy between faces includes that of their potentials, and spectra wouldn't show it as it stands. Members can differ in their site and coverage, and their own records have the known errors."], "members": [{"member": "amorphous SiO₂ with 4.1 Si–CH₃ per nm²", "note": "1s of F, bonded to Si of the surface; counted from free NF3's F bonded to N; its sort is unchecked against measurements", "r²SCAN": -2.86, "HSE06": -2.99, "PBEsol": -2.95}, {"member": "amorphous SiO₂ with 4.1 OH per nm²", "note": "1s of F, bonded to Si of the surface; counted from free NF3's F bonded to N; its sort is unchecked against measurements", "r²SCAN": -2.03, "HSE06": -2.12, "PBEsol": -2.1}, {"member": "dried amorphous SiO₂, with strained, exposed Si and 1.4 free OH per nm²", "note": "1s of F, bonded to Si of the surface; the mean of 1 at -2.40 and 1 at -2.23 in r²SCAN; counted from free NF3's F bonded to N; its sort is unchecked against measurements", "r²SCAN": -2.32, "HSE06": -2.41, "PBEsol": -2.36}], "agreement": {"margin": 0.1, "all methods": {"on_each_member's_sign": {"agree": 3, "disagree": 0}, "on_each_pair's_order": {"agree": 3, "disagree": 0}}, "HSE06 against r²SCAN": {"on_each_member's_sign": {"agree": 3, "disagree": 0}, "on_each_pair's_order": {"agree": 3, "disagree": 0}, "mean_difference": -0.103, "mean_absolute_difference_as_percent_of_the_mean_size": 4.3, "mean_absolute_difference_in_changes_between_members_as_percent_of_their_mean_size": 4.8}, "PBEsol against r²SCAN": {"on_each_member's_sign": {"agree": 3, "disagree": 0}, "on_each_pair's_order": {"agree": 3, "disagree": 0}, "mean_difference": -0.0667, "mean_absolute_difference_as_percent_of_the_mean_size": 2.8, "mean_absolute_difference_in_changes_between_members_as_percent_of_their_mean_size": 6.0}}}, {"quantity": "shift from the substrate's own line, of a surface atom that the species has changed, in eV", "methods_and_checks": ["Plane-wave PAW DFT in VASP 6.6.1, as the difference of total energies with and without a core hole, corrected on a surface for the hole's periodic images. Each functional takes the same structure, which r²SCAN+rVV10 in our DFT code relaxed, mostly from a learned potential's proposal. Each element's binding energies are tied to one measured line, so the functionals' agreement on their size shows little, and it's their changes between members that test them. The runs have a frozen core, and on our test molecules r²SCAN's 2p shifts of Al, Si, P and S were on average 6 to 7% larger than all-electron PySCF's, by up to 0.6 eV, and some metals' were off by as large a share or more. A small shift whose initial- and final-state parts nearly cancel can be off by a larger one. A member with unlike atoms of an element gives the sort that its note names. Unless the quantity names an element, that atom can be of another element from one member to the next, as the one that binds comes first. Outside metals each face has its own zero, its vacuum level, so a change of binding energy between faces includes that of their potentials, and spectra wouldn't show it as it stands. Members can differ in their site and coverage, and their own records have the known errors."], "members": [{"member": "amorphous SiO₂ with 4.1 Si–CH₃ per nm²", "note": "2p3/2 of surface Si bonded to 3 O, and to F of the species; its sort is unchecked against measurements", "r²SCAN": 0.46, "HSE06": 0.48, "PBEsol": 0.44}, {"member": "amorphous SiO₂ with 4.1 OH per nm²", "note": "2p3/2 of surface Si bonded to 3 O, and to F of the species; its sort is unchecked against measurements", "r²SCAN": 0.34, "HSE06": 0.34, "PBEsol": 0.33}, {"member": "dried amorphous SiO₂, with strained, exposed Si and 1.4 free OH per nm²", "note": "2p3/2 of surface Si bonded to 3 O, and to F of the species; the mean of 1 at 0.34 and 1 at 0.67 in r²SCAN; its sort is unchecked against measurements", "r²SCAN": 0.5, "HSE06": 0.54, "PBEsol": 0.49}], "agreement": {"margin": 0.1, "all methods": {"on_each_member's_sign": {"agree": 3, "disagree": 0}, "on_each_pair's_order": {"agree": 2, "disagree": 0, "too_close_to_tell": 1}}, "HSE06 against r²SCAN": {"on_each_member's_sign": {"agree": 3, "disagree": 0}, "on_each_pair's_order": {"agree": 2, "disagree": 0, "too_close_to_tell": 1}, "mean_difference": 0.02, "mean_absolute_difference_as_percent_of_the_mean_size": 4.6, "mean_absolute_difference_in_changes_between_members_as_percent_of_their_mean_size": 25.0}, "PBEsol against r²SCAN": {"on_each_member's_sign": {"agree": 3, "disagree": 0}, "on_each_pair's_order": {"agree": 2, "disagree": 0, "too_close_to_tell": 1}, "mean_difference": -0.0133, "mean_absolute_difference_as_percent_of_the_mean_size": 3.1, "mean_absolute_difference_in_changes_between_members_as_percent_of_their_mean_size": 6.3}}}]}